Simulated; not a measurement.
{"formula": "Sr3FeRhO7", "space_group": "I4mm", "property": "surface energy and work function", "of": {"face": "(1 0 1)", "terminations": ["O, with RhO at 0.38 Å, O at 0.77 Å and Sr at 1.23 Å beneath it as cut", "FeO, with O at 0.36 Å and Sr at 0.83 Å beneath it as cut"]}, "method": {"name": "r²SCAN on a slab", "program": "dft", "known_error": "In our r²SCAN tests on four faces of Fe and Ni, work functions were 0.25 to 1.0 eV too low, and Fe's mean surface energy matched measurement; other magnets' are untested."}, "notes": ["The slab was started in the crystal's magnetic order, and no other was tried at the face.", "The surface stress is rough: in our test on one face of a metal, it went from 0.8 to 1.9 N/m with the mesh and the thickness.", "The moments are sizes, for each element's outermost atoms, however deep those lie. Each is within a sphere whose radius is about 0.4 of its atom's shortest bond, so a change in that bond at the face changes the value by that alone.", "The cut breaks 25.1 Sr–O (2.59 to 2.78 Å), 5.0 Fe–O (1.88 to 1.94 Å) and 2.5 Rh–O (1.94 Å) bonds per nm², for the two new faces together.", "The slab's two sides differ, so its energy and stress are their means, and any pair of numbers is in the order of the terminations.", "The slab's atoms weren't shaken in DFT, so any distortion that orders the orbitals at the face may have been missed. In our tests with a U on six faces whose ions have a choice of orbitals, shaking lowered two surface energies, by 12 and 23%.", "The slab is bare and stoichiometric. A learned potential (PET-OMat) chose its cut and starting positions, from which r²SCAN relaxed it, with its middle held. A reconstruction may have been missed, and no other thickness was tried.", "The remaining notes are on the crystal's structure and ground state.", "Without a U, r²SCAN can turn an insulating oxide or halide with moments into a metal.", "r²SCAN can give a metal moments that are too large, or that the real one lacks, and can choose the wrong order."], "caution": "Some of these results are doubtful; see the notes after them.", "values": {"mean_surface_energy_J_per_m2": 1.11, "work_function_eV": [4.82, 4.17], "mean_tensile_surface_stress_averaged_over_directions_N_per_m": 1.1, "outer_atoms_move_out_from_slab_middle_A": [{"O": 0.24}, {"Fe": -0.09, "O": 0.13}], "moment_within_spheres_of_topmost_atoms_μB": [{"Rh": 0.95, "Fe": 2.97}, {"Rh": 0.5, "Fe": 3.53}], "their_moment_within_spheres_in_the_crystal_μB": [{"Rh": 0.59, "Fe": 3.09}, {"Rh": 0.59, "Fe": 3.09}]}, "structure": {"cell": {"a": 3.883, "c": 20.156}, "sites": [["Sr", "2a", 0, 0, 0], ["Sr", "2a", 0, 0, 0.1784], ["Sr", "2a", 0, 0, 0.3665], ["Fe", "2a", 0, 0, 0.5841], ["Rh", "2a", 0, 0, 0.7788], ["O", "2a", 0, 0, 0.4902], ["O", "2a", 0, 0, 0.6772], ["O", "2a", 0, 0, 0.8784], ["O", "4b", 0, 0.5, 0.0847], ["O", "4b", 0, 0.5, 0.2768]], "relaxed_in": "r²SCAN", "starting_structure": "a calculated one, made by putting other elements into a structure from the Materials Project or the Crystallography Open Database and relaxing it with the learned potential PET-OMat", "slab": {"atoms": 36, "thickness_A": 11.4, "surface_cell": {"a": 3.88, "b": 10.45, "gamma": 100.7}}}, "ground_state": {"method": "r²SCAN", "program": "dft", "energy_above_hull_meV_per_atom": 17, "magnetic_order": "ferromagnetic", "kind_of_order_is_decided_in_this_method": false}, "notes_on_the_results": {"notes": ["In r²SCAN+U (U = 2.5 eV on Fe) the crystal is a metal. Here it's relaxed and cut without the U, which our slabs keep only for closed shells, or for magnets with a clear gap. The slab's d or f electrons may still have settled in other orbitals than the crystal's, which isn't checked directly.", "Another cut of this face gives 1.11 J/m², as the mean of its two sides.", "The remaining notes are on the crystal's structure and ground state.", "The magnetic order is undecided, since the lowest states are too close to rank with confidence.", "The ground state leaves out spin–orbit coupling, which is strong on Rh, and can change or remove the moments, and with them the order and any gap."]}, "run_times": {"this_property": ["The learned potential PET-OMat, first guess at the structure, which DFT may not use (12 atoms): 9 s on 4 vCPUs (AMD EPYC).", "The learned potential PET-OMat, screening and relaxations of candidate slabs, 4 runs: from 2.1 min (at most 96 atoms, 1 face) to 5.9 min (at most 96 atoms, 12 faces) on 16 vCPUs (Intel Xeon), summing to 13 min.", "r²SCAN relaxation in a fixed cell, 5 runs (spin-polarised, cell with vacuum): from 93 s (24 atoms, 100 k-points, 6 steps) to 15 min (48 atoms, 40 k-points, 9 steps) on 16 vCPUs, summing to 49 min.", "r²SCAN single point, 9 runs (spin-polarised): from 45 s (12 atoms, 1,372 k-points) to 10 min (72 atoms, 42 k-points, cell with vacuum) on 16 vCPUs, summing to 50 min.", "Together these used 30 vCPU-hours.", "These runs were for 5 cuts of its faces together."]}}